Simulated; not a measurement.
{"formula": "V6O11F", "space_group": "C2", "property": "band gap", "method": {"name": "HSE06, without phonons or spin–orbit coupling", "program": "dft", "known_error": "In our tests on seven magnetic oxides of Ti or V, HSE06's gap was 0.9 to 2.2 eV wider than the measured one."}, "notes": ["Those differ slightly, which adds to the error of any difference between the runs, and can by itself fail a check.", "Whether the gap is direct is left open, since the calculated cell is nearly 3 copies of a smaller one, whose bands it folds together.", "HSE06 can hold up moments and open a false gap in a compound that is really a metal, as many with one d electron or a mixed valence are.", "The remaining notes are on the crystal's structure and ground state.", "r²SCAN+U can choose the wrong magnetic order, or give one to a crystal that really has none.", "A U can give moments to a compound with one d electron that really has none, as it does the metal SrVO₃, and VO₂, whose ions really pair."], "caution": "Some of these results are doubtful; see the notes after them.", "values": {"band_gap_eV": 0.21, "gap_type": null, "least_direct_gap_eV": null, "sizes_of_the_largest_moments_within_atomic_spheres_μB": {"V": 1.3}}, "structure": {"cell": {"a": 8.672, "b": 6.391, "c": 6.935, "beta": 110.56}, "sites": [["V", "2a", 0, 0, 0], ["V", "2b", 0, 0.0384, 0.5], ["V", "4c", 0.1674, 0.539, 0.6691], ["V", "4c", 0.1797, 0.5371, 0.1832], ["O", "2a", 0, 0.7299, 0], ["O", "4c", 0.0629, 0.5322, 0.3603], ["O", "4c", 0.0979, 0.0369, 0.2961], ["O", "4c", 0.1648, 0.8352, 0.6629], ["O", "4c", 0.1675, 0.2344, 0.6638], ["O", "4c", 0.2353, 0.0329, 0.0337], ["F", "2a", 0, 0.3293, 0]], "relaxed_in": "r²SCAN+U (U = 1 eV on V)", "starting_structure": "a calculated one from the Alexandria database"}, "ground_state": {"method": "r²SCAN+U", "program": "dft", "energy_above_hull_meV_per_atom": 6, "band_gap_eV": 0.0, "magnetic_order": "ferromagnetic"}, "notes_on_the_results": {"notes": ["HSE06's state is the lower of two that were found with the d or f orbitals filled differently, by 1 meV per atom.", "The remaining notes are on the crystal's structure and ground state.", "The ground state's Fermi level lies about 0.3 eV above a gap of about 0.4 eV, with 1 electron between them for every 18 atoms.", "The crystal comes out as a metal with its U, which suits insulators: a U favours moments, and an order of charges or orbitals that would open a gap can be missed."]}, "run_times": {"this_property": ["HSE06 single point with band energies, 6 runs (18 atoms, 100 k-points, spin-polarised): from 29 min (bands at 7 k-points) to 51 min (bands at 12 k-points) on 16 vCPUs (AMD EPYC), summing to 4.1 h.", "PBEsol+U single point, 2 runs (18 atoms, 18 k-points, spin-polarised): 30 to 54 s each on 4 vCPUs (AMD EPYC).", "PBEsol+U search for the lowest filling of the orbitals (18 atoms, 18 k-points, spin-polarised, light settings): 3.6 min on 4 vCPUs (AMD EPYC).", "PBEsol+U single point (18 atoms, 18 k-points, spin-polarised): 20 s on 4 vCPUs (AMD EPYC).", "Together these used 65 vCPU-hours."]}}